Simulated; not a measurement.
{"material": "ZrIr₃ on Ga₂AsSb(110)", "family": "metallic compounds on III–V and II–VI semiconductors", "design": {"semiconductor": "Ga2AsSb", "face": "(110)", "contact": "ZrIr3"}, "name": "ZrIr₃ on Ga₂AsSb(110)", "semiconductor": "Ga2AsSb", "semiconductor_face": "(110)", "contact": "ZrIr3", "contact_structure": "relaxed from COD 1523584", "contact_space_group": "Pm-3m", "spin": "none, so any magnetic order is left out", "terminating_element": null, "segregated_element": null, "method": "Periodic cells of alternating semiconductor and contact, each with two interfaces and its own orientation of the contact, which takes the strain. The learned potential PET-MAD chose each cell's endings and arrangement. Our DFT code then relaxed all but the semiconductor's middle in r²SCAN (PAW, 480 eV). A barrier joins r²SCAN's Fermi level to the bulk's HSE06 band edges through the electrostatic potential in that middle, with spin–orbit coupling in the valence edge. It and the interface energy are means of the cell's two interfaces. The interface energy is against the bulk semiconductor and the strained contact, whose strain energy is the learned potential's, at the chemical potentials given, which are in the middle of any range that is left free, and against the pure element for any added atoms. That with no reservoir has each cell at the potentials that favour it least, of those that the two crystals allow with the difference between the two mixed elements held as given. A relaxation has settled once its forces are under 0.12 eV/Å and the next step promises under 0.03 eV, or once they are under 0.35 eV/Å and two steps have gained under 0.03 eV.", "check_against_measurements": {"summary": "This method failed its comparison with measurements on such contacts. Against 47 published barriers of cleanly laid contacts on III–V crystals, nearly all pure metals and two on an antimony-covered face, it was 0.30 eV off (root mean square), and 0.19 eV too low on average. The difference between two contacts on one crystal was 0.22 eV off, which is worse than the 0.17 eV of predicting none, though the difference between two semiconductors under one metal did beat that. These compounds, the ordered alloys and interface energies are unchecked. So these values are this method's, and aren't known to be a real contact's.", "properties": {}}, "notes": ["arsenic's chemical potential is against its layers as r²SCAN relaxed them, which lie much further apart than in grey arsenic", "every interface is clean and at 0 K; the search lets the outer 3 to 4 Å of each crystal mix, which for a reactive metal can take up most or all of the contact, as that may be only 11 Å thick", "the search is short and can miss the lowest arrangement, and the barriers have no image lowering or band bending", "the k-mesh is shifted to leave out the zone's centre, so states at a band's very edge aren't sampled; a negative barrier means that the Fermi level lies in the band, and its size is rough", "VASP supplied the band edges' small steps from the k-mesh to the true extrema, and the spin–orbit shift", "the two mixed elements' chemical potentials differ as the energies of formation of GaAs and GaSb do, or as nearly as the contact allows", "Ga₂AsSb is an ordered crystal, which stands for the alloy with equal parts", "a parent compound's calculated gap is 0.2 to 0.4 eV too narrow, so this crystal's is probably narrower than the real alloy's"], "caution": "Some of these results are doubtful; see the notes after them.", "electron_barrier_eV": 0.02, "hole_barrier_eV": 0.39, "hse06_band_gap_eV": 0.41, "interface_energy_J_per_m2": 0.39, "interface_energy_with_no_reservoir_J_per_m2": 0.88, "values_are": "means over the cells", "cells_without_a_result": 0, "barrier_standard_error_eV": 0.08, "barrier_standard_error_is": "from the 0.14 eV by which such a contact's cells usually scatter", "chemical_potentials_against_the_elements_eV": {"Ga": -0.2, "As": -0.63, "Sb": -0.2, "Zr": -1.61, "Ir": -0.54}, "cells": [{"contact_face": "(100)", "contact_strains_percent": [5.6, -0.5], "area_angstrom2": 98.6, "formula": "As24Ga53Ir61Sb28Zr24", "electron_barrier_eV": -0.08, "hole_barrier_eV": 0.49, "interface_energy_J_per_m2": 0.46, "rough_electron_barriers_at_the_semiconductors_upper_and_lower_faces_from_the_field_in_its_middle_eV": [-0.01, -0.14], "k_mesh": [4, 2, 1], "largest_force_eV_per_angstrom": 0.098, "relaxation_settled": true, "thickest_mixed_layer_angstrom": 0.2, "contact_atoms": 85, "contact_atoms_over_3.6_angstrom_from_the_semiconductors": 60, "structure_from_the_learned_potential": {"lattice_angstrom": [[8.351, 0.0, 0.0], [0.0, 11.811, 0.0], [0.53, -2.294, 41.114]], "species": ["Ir", "Ir", "Ir", "Ir", "Ir", "Ir", "Ir", "Ir", "Ir", "Ir", "Ir", "Ir", "Zr", "Zr", "Zr", "Zr", "Zr", "Zr", "Ir", "Ir", "Ir", "Ir", "Ir", "Ir", "Ga", "Ga", "Ga", "Sb", "Sb", "Sb", "Sb", "Ir", "Ga", "As", "Ga", "As", "Ga", "As", "As", "Ga", "Ga", "Ga", "Ga", "Ga", "Ga", "Sb", "Sb", "Sb", "Sb", "As", "Ga", "As", "Ga", "As", "Ga", "As", "Ga", "Ga", "Sb", "Ga", "Sb", "Ga", "Sb", "Ga", "Sb", "As", "Ga", "As", "Ga", "As", "Ga", "As", "Ga", "Ga", "Sb", "Ga", "Sb", "Ga", "Sb", "Ga", "Sb", "As", "Ga", "As", "Ga", "As", "Ga", "As", "Ga", "Ga", "Sb", "Ga", "Sb", "Ga", "Sb", "Ga", "Sb", "As", "As", "As", "As", "Ga", "Ga", "Ga", "Ga", "Ga", "Ga", "Sb", "Sb", "Ga", "Ga", "Sb", "Sb", "Ga", "As", "As", "As", "As", "Ga", "Ga", "Ga", "Ga", "Ga", "Sb", "Sb", "Sb", "Sb", "Ga", "Ga", "Ga", "Ir", "Ir", "Ir", "Ir", "Zr", "Ir", "Ir", "Zr", "Zr", "Zr", "Zr", "Zr", "Ir", "Ir", "Ir", "Ir", "Ir", "Ir", "Ir", "Ir", "Ir", "Ir", "Ir", "Ir", "Zr", "Zr", "Zr", "Zr", "Zr", "Zr", "Ir", "Ir", "Ir", "Ir", "Ir", "Ir", "Ir", "Ir", "Ir", "Ir", "Ir", "Ir", "Ir", "Ir", "Ir", "Ir", "Ir", "Ir", "Zr", "Zr", "Zr", "Zr", "Zr", "Zr", "Ir", "Ir", "Ir", "Ir", "Ir", "Ir"], "cartesian_positions_angstrom": [[1.572, 5.944, -15.684], [1.569, 9.858, -15.659], [5.747, 5.954, -15.663], [7.828, 7.902, -15.657], [3.649, 7.905, -15.656], [5.738, 9.866, -15.632], [3.682, 3.954, -15.587], [3.671, 11.852, -15.572], [7.848, 3.964, -15.577], [7.846, 11.862, -15.547], [1.592, 2.0, -15.526], [5.778, 1.985, -15.514], [1.587, 4.082, -13.806], [5.733, 7.909, -13.824], [5.787, 4.067, -13.792], [1.542, 7.878, -13.814], [1.639, 11.73, -13.752], [5.7, 11.721, -13.731], [7.814, 9.845, -13.701], [3.638, 9.813, -13.67], [3.649, 5.975, -13.686], [7.821, 5.982, -13.65], [3.703, 2.047, -13.538], [7.891, 1.98, -13.49], [7.884, 11.494, -11.822], [3.712, 4.452, -11.794], [7.931, 4.483, -11.749], [3.701, 7.806, -11.681], [1.69, 2.026, -11.685], [7.726, 7.935, -11.669], [5.799, 1.967, -11.668], [1.494, 9.64, -11.645], [3.623, 11.081, -11.535], [8.366, 10.575, -9.567], [2.396, 9.034, -9.452], [4.408, 10.425, -9.265], [6.447, 9.028, -9.474], [4.004, 4.382, -9.309], [8.179, 4.35, -9.286], [1.92, 3.033, -9.242], [6.07, 3.022, -9.25], [0.085, 11.692, -7.298], [8.286, 5.852, -7.283], [4.116, 5.874, -7.286], [4.262, 11.724, -7.216], [2.03, 7.44, -7.39], [6.229, 7.432, -7.383], [2.145, 1.417, -7.255], [6.331, 1.426, -7.247], [0.0, 10.334, -5.22], [6.264, 8.96, -5.22], [0.0, 4.429, -5.22], [6.264, 3.055, -5.22], [4.176, 10.334, -5.22], [2.088, 8.96, -5.22], [4.176, 4.429, -5.22], [2.088, 3.055, -5.22], [0.0, 11.708, -3.132], [6.264, 7.381, -3.132], [0.0, 5.803, -3.132], [6.264, 1.476, -3.132], [4.176, 11.708, -3.132], [2.088, 7.381, -3.132], [4.176, 5.803, -3.132], [2.088, 1.476, -3.132], [0.0, 10.334, -1.044], [6.264, 8.96, -1.044], [0.0, 4.429, -1.044], [6.264, 3.055, -1.044], [4.176, 10.334, -1.044], [2.088, 8.96, -1.044], [4.176, 4.429, -1.044], [2.088, 3.055, -1.044], [0.0, 11.708, 1.044], [6.264, 7.381, 1.044], [0.0, 5.803, 1.044], [6.264, 1.476, 1.044], [4.176, 11.708, 1.044], [2.088, 7.381, 1.044], [4.176, 5.803, 1.044], [2.088, 1.476, 1.044], [0.0, 10.334, 3.132], [6.264, 8.96, 3.132], [0.0, 4.429, 3.132], [6.264, 3.055, 3.132], [4.176, 10.334, 3.132], [2.088, 8.96, 3.132], [4.176, 4.429, 3.132], [2.088, 3.055, 3.132], [0.0, 11.708, 5.22], [6.264, 7.381, 5.22], [0.0, 5.803, 5.22], [6.264, 1.476, 5.22], [4.176, 11.708, 5.22], [2.088, 7.381, 5.22], [4.176, 5.803, 5.22], [2.088, 1.476, 5.22], [0.015, 4.372, 7.282], [4.162, 4.373, 7.284], [8.335, 10.368, 7.312], [4.19, 10.371, 7.314], [2.088, 9.02, 7.269], [6.261, 8.98, 7.284], [2.09, 2.994, 7.341], [6.264, 3.007, 7.359], [0.062, 5.813, 9.276], [4.106, 5.805, 9.288], [6.259, 7.246, 9.246], [2.087, 7.42, 9.319], [8.317, 11.723, 9.417], [4.208, 11.726, 9.421], [2.085, 1.446, 9.496], [6.263, 1.54, 9.568], [6.277, 8.766, 11.297], [8.317, 10.179, 11.373], [4.229, 10.174, 11.372], [0.057, 4.607, 11.42], [4.1, 4.589, 11.428], [2.097, 8.905, 11.459], [2.064, 3.111, 11.538], [6.258, 3.336, 11.53], [7.568, 10.916, 13.585], [4.976, 10.895, 13.588], [0.264, 1.71, 13.71], [3.969, 1.7, 13.719], [6.275, 7.595, 13.721], [2.099, 7.519, 13.747], [0.048, 5.391, 13.823], [4.169, 5.383, 13.823], [6.284, 3.51, 13.946], [4.178, 7.558, 15.624], [0.028, 7.561, 15.625], [8.283, 3.621, 15.687], [4.278, 3.62, 15.692], [2.11, 9.684, 15.756], [0.061, 11.538, 15.795], [4.152, 11.541, 15.801], [6.283, 9.645, 15.829], [2.106, 5.479, 15.857], [6.285, 1.515, 15.889], [6.281, 5.608, 15.883], [2.109, 1.684, 15.943], [2.107, 7.593, 17.568], [0.046, 9.532, 17.634], [4.17, 9.529, 17.635], [6.283, 7.604, 17.635], [4.188, 5.612, 17.655], [0.023, 5.612, 17.654], [6.285, 3.609, 17.684], [0.002, 1.691, 17.725], [4.214, 1.691, 17.727], [2.109, 3.635, 17.727], [2.11, 11.507, 17.739], [6.287, 11.502, 17.768], [6.279, 5.618, 19.644], [6.28, 1.689, 19.695], [6.276, 9.519, 19.667], [2.1, 5.649, 19.65], [2.104, 1.665, 19.695], [2.106, 9.516, 19.646], [0.013, 7.578, 19.618], [0.019, 3.664, 19.644], [0.017, 11.493, 19.658], [4.192, 7.576, 19.62], [4.19, 3.665, 19.645], [4.198, 11.493, 19.658], [6.283, 7.586, 21.59], [6.283, 3.644, 21.6], [6.287, 11.505, 21.602], [2.106, 7.594, 21.592], [2.108, 3.643, 21.585], [2.113, 11.499, 21.597], [0.014, 5.617, 21.59], [0.019, 1.667, 21.6], [0.021, 9.547, 21.595], [4.194, 5.616, 21.586], [4.197, 1.668, 21.598], [4.193, 9.548, 21.601], [6.27, 5.621, 23.496], [6.281, 1.644, 23.538], [6.295, 9.568, 23.545], [2.101, 5.615, 23.489], [2.111, 1.644, 23.53], [2.089, 9.574, 23.551], [0.011, 7.604, 23.547], [0.014, 3.62, 23.539], [0.021, 11.513, 23.583], [4.187, 7.608, 23.54], [4.191, 3.62, 23.538], [4.201, 11.502, 23.582]]}, "structure_relaxed_in_r2scan": {"lattice_angstrom": [[8.351, 0.0, 0.0], [0.0, 11.811, 0.0], [0.528, -2.289, 41.057]], "species": ["Ir", "Ir", "Ir", "Ir", "Ir", "Ir", "Ir", "Ir", "Ir", "Ir", "Ir", "Ir", "Zr", "Zr", "Zr", "Zr", "Zr", "Zr", "Ir", "Ir", "Ir", "Ir", "Ir", "Ir", "Ga", "Ga", "Ga", "Sb", "Sb", "Sb", "Sb", "Ir", "Ga", "As", "Ga", "As", "Ga", "As", "As", "Ga", "Ga", "Ga", "Ga", "Ga", "Ga", "Sb", "Sb", "Sb", "Sb", "As", "Ga", "As", "Ga", "As", "Ga", "As", "Ga", "Ga", "Sb", "Ga", "Sb", "Ga", "Sb", "Ga", "Sb", "As", "Ga", "As", "Ga", "As", "Ga", "As", "Ga", "Ga", "Sb", "Ga", "Sb", "Ga", "Sb", "Ga", "Sb", "As", "Ga", "As", "Ga", "As", "Ga", "As", "Ga", "Ga", "Sb", "Ga", "Sb", "Ga", "Sb", "Ga", "Sb", "As", "As", "As", "As", "Ga", "Ga", "Ga", "Ga", "Ga", "Ga", "Sb", "Sb", "Ga", "Ga", "Sb", "Sb", "Ga", "As", "As", "As", "As", "Ga", "Ga", "Ga", "Ga", "Ga", "Sb", "Sb", "Sb", "Sb", "Ga", "Ga", "Ga", "Ir", "Ir", "Ir", "Ir", "Zr", "Ir", "Ir", "Zr", "Zr", "Zr", "Zr", "Zr", "Ir", "Ir", "Ir", "Ir", "Ir", "Ir", "Ir", "Ir", "Ir", "Ir", "Ir", "Ir", "Zr", "Zr", "Zr", "Zr", "Zr", "Zr", "Ir", "Ir", "Ir", "Ir", "Ir", "Ir", "Ir", "Ir", "Ir", "Ir", "Ir", "Ir", "Ir", "Ir", "Ir", "Ir", "Ir", "Ir", "Zr", "Zr", "Zr", "Zr", "Zr", "Zr", "Ir", "Ir", "Ir", "Ir", "Ir", "Ir"], "cartesian_positions_angstrom": [[1.572, 5.93, -15.65], [1.569, 9.854, -15.631], [5.745, 5.957, -15.615], [7.818, 7.896, -15.622], [3.659, 7.894, -15.626], [5.742, 9.864, -15.581], [3.682, 3.933, -15.568], [3.684, 11.86, -15.558], [7.856, 3.934, -15.553], [7.849, 11.859, -15.548], [1.593, 1.984, -15.516], [5.78, 1.971, -15.509], [1.598, 4.064, -13.801], [5.739, 7.916, -13.793], [5.789, 4.052, -13.795], [1.556, 7.883, -13.822], [1.634, 11.718, -13.752], [5.719, 11.728, -13.723], [7.824, 9.858, -13.686], [3.654, 9.826, -13.679], [3.652, 5.954, -13.705], [7.832, 5.961, -13.678], [3.689, 2.02, -13.544], [7.89, 1.975, -13.488], [7.892, 11.502, -11.797], [3.765, 4.538, -11.764], [7.932, 4.531, -11.752], [3.658, 7.795, -11.694], [1.701, 2.019, -11.68], [7.812, 7.89, -11.689], [5.793, 2.008, -11.666], [1.511, 9.65, -11.621], [3.601, 11.113, -11.57], [8.38, 10.586, -9.578], [2.423, 9.024, -9.446], [4.434, 10.42, -9.302], [6.479, 9.008, -9.517], [3.975, 4.388, -9.292], [8.153, 4.359, -9.291], [1.89, 3.032, -9.233], [6.046, 3.035, -9.236], [0.077, 11.682, -7.312], [8.264, 5.851, -7.288], [4.099, 5.877, -7.285], [4.264, 11.709, -7.239], [2.012, 7.44, -7.39], [6.212, 7.435, -7.394], [2.141, 1.407, -7.253], [6.326, 1.424, -7.246], [0.0, 10.334, -5.22], [6.264, 8.96, -5.22], [0.0, 4.429, -5.22], [6.264, 3.055, -5.22], [4.176, 10.334, -5.22], [2.088, 8.96, -5.22], [4.176, 4.429, -5.22], [2.088, 3.055, -5.22], [0.0, 11.708, -3.132], [6.264, 7.381, -3.132], [0.0, 5.803, -3.132], [6.264, 1.476, -3.132], [4.176, 11.708, -3.132], [2.088, 7.381, -3.132], [4.176, 5.803, -3.132], [2.088, 1.476, -3.132], [0.0, 10.334, -1.044], [6.264, 8.96, -1.044], [0.0, 4.429, -1.044], [6.264, 3.055, -1.044], [4.176, 10.334, -1.044], [2.088, 8.96, -1.044], [4.176, 4.429, -1.044], [2.088, 3.055, -1.044], [0.0, 11.708, 1.044], [6.264, 7.381, 1.044], [0.0, 5.803, 1.044], [6.264, 1.476, 1.044], [4.176, 11.708, 1.044], [2.088, 7.381, 1.044], [4.176, 5.803, 1.044], [2.088, 1.476, 1.044], [0.0, 10.334, 3.132], [6.264, 8.96, 3.132], [0.0, 4.429, 3.132], [6.264, 3.055, 3.132], [4.176, 10.334, 3.132], [2.088, 8.96, 3.132], [4.176, 4.429, 3.132], [2.088, 3.055, 3.132], [0.0, 11.708, 5.22], [6.264, 7.381, 5.22], [0.0, 5.803, 5.22], [6.264, 1.476, 5.22], [4.176, 11.708, 5.22], [2.088, 7.381, 5.22], [4.176, 5.803, 5.22], [2.088, 1.476, 5.22], [0.016, 4.369, 7.272], [4.164, 4.37, 7.275], [8.333, 10.378, 7.309], [4.195, 10.382, 7.311], [2.09, 9.046, 7.267], [6.262, 8.982, 7.296], [2.09, 2.994, 7.353], [6.265, 2.994, 7.382], [0.088, 5.819, 9.261], [4.092, 5.811, 9.272], [6.264, 7.239, 9.251], [2.092, 7.445, 9.302], [8.317, 11.725, 9.426], [4.219, 11.727, 9.431], [2.091, 1.444, 9.512], [6.269, 1.55, 9.607], [6.275, 8.765, 11.306], [8.319, 10.18, 11.376], [4.229, 10.178, 11.378], [0.085, 4.632, 11.406], [4.084, 4.614, 11.415], [2.098, 8.901, 11.462], [2.072, 3.11, 11.563], [6.265, 3.392, 11.554], [7.617, 10.871, 13.625], [4.944, 10.861, 13.627], [0.21, 1.693, 13.726], [4.015, 1.683, 13.735], [6.278, 7.558, 13.72], [2.104, 7.509, 13.741], [0.025, 5.399, 13.83], [4.187, 5.393, 13.831], [6.283, 3.486, 13.968], [4.181, 7.566, 15.632], [0.033, 7.566, 15.634], [8.31, 3.628, 15.705], [4.257, 3.627, 15.71], [2.109, 9.663, 15.783], [0.056, 11.538, 15.824], [4.164, 11.537, 15.828], [6.285, 9.617, 15.841], [2.108, 5.488, 15.871], [6.286, 1.527, 15.92], [6.283, 5.591, 15.905], [2.109, 1.698, 15.925], [2.108, 7.587, 17.579], [0.042, 9.516, 17.644], [4.176, 9.514, 17.646], [6.284, 7.589, 17.636], [4.188, 5.617, 17.658], [0.028, 5.618, 17.657], [6.284, 3.616, 17.685], [0.014, 1.694, 17.707], [4.205, 1.693, 17.707], [2.108, 3.643, 17.713], [2.111, 11.515, 17.712], [6.286, 11.493, 17.741], [6.284, 5.613, 19.645], [6.286, 1.676, 19.675], [6.287, 9.525, 19.654], [2.108, 5.633, 19.65], [2.11, 1.665, 19.671], [2.11, 9.528, 19.642], [0.026, 7.579, 19.632], [0.018, 3.655, 19.65], [0.025, 11.494, 19.662], [4.192, 7.58, 19.631], [4.2, 3.656, 19.65], [4.196, 11.493, 19.661], [6.284, 7.587, 21.569], [6.282, 3.636, 21.578], [6.287, 11.505, 21.584], [2.106, 7.594, 21.57], [2.108, 3.638, 21.572], [2.113, 11.499, 21.58], [0.015, 5.614, 21.583], [0.021, 1.674, 21.578], [0.026, 9.545, 21.58], [4.195, 5.614, 21.58], [4.198, 1.676, 21.576], [4.194, 9.543, 21.579], [6.279, 5.621, 23.481], [6.29, 1.654, 23.511], [6.293, 9.552, 23.508], [2.104, 5.613, 23.473], [2.111, 1.645, 23.498], [2.108, 9.563, 23.513], [0.02, 7.594, 23.504], [0.015, 3.636, 23.498], [0.027, 11.505, 23.53], [4.189, 7.59, 23.498], [4.194, 3.628, 23.499], [4.208, 11.504, 23.522]]}}, {"contact_face": "(100)", "contact_strains_percent": [5.6, -0.5], "area_angstrom2": 98.6, "formula": "As24Ga53Ir59Sb28Zr24", "electron_barrier_eV": -0.02, "hole_barrier_eV": 0.43, "interface_energy_J_per_m2": 0.63, "k_mesh": [4, 2, 1], "largest_force_eV_per_angstrom": 0.052, "relaxation_settled": true, "thickest_mixed_layer_angstrom": 0.6, "contact_atoms": 83, "contact_atoms_over_3.6_angstrom_from_the_semiconductors": 55, "structure_from_the_learned_potential": {"lattice_angstrom": [[0.0, 5.905, 0.0], [-16.703, 0.0, 0.0], [-2.7, -2.638, 41.141]], "species": ["Ir", "Ir", "Ir", "Ir", "Ir", "Ir", "Ir", "Ir", "Ir", "Ir", "Ir", "Ir", "Ga", "Zr", "Zr", "Zr", "Zr", "Zr", "Zr", "Ir", "Ir", "Ir", "Ir", "Ir", "Ga", "Ga", "Ga", "Ga", "Sb", "Sb", "Sb", "Sb", "As", "As", "As", "As", "Ga", "Ga", "Ga", "Ga", "Ga", "Ga", "Ga", "Ga", "Sb", "Sb", "Sb", "Sb", "As", "Ga", "As", "Ga", "As", "Ga", "As", "Ga", "Ga", "Sb", "Ga", "Sb", "Ga", "Sb", "Ga", "Sb", "As", "Ga", "As", "Ga", "As", "Ga", "As", "Ga", "Ga", "Sb", "Ga", "Sb", "Ga", "Sb", "Ga", "Sb", "As", "Ga", "As", "Ga", "As", "Ga", "As", "Ga", "Ga", "Sb", "Ga", "Sb", "Ga", "Sb", "Ga", "Sb", "As", "As", "As", "As", "Ga", "Ga", "Ga", "Ga", "Ga", "Ga", "Ga", "Ga", "Sb", "Sb", "Sb", "Sb", "Ga", "As", "As", "Ga", "Ga", "As", "As", "Ga", "Sb", "Sb", "Ga", "Ga", "Sb", "Sb", "Ga", "Ga", "Ir", "Ir", "Ir", "Zr", "Ir", "Ir", "Zr", "Zr", "Zr", "Zr", "Zr", "Ir", "Ir", "Ir", "Ir", "Ir", "Ir", "Ir", "Ir", "Ir", "Ir", "Ir", "Ir", "Ir", "Zr", "Zr", "Zr", "Zr", "Zr", "Zr", "Ir", "Ir", "Ir", "Ir", "Ir", "Ir", "Ir", "Ir", "Ir", "Ir", "Ir", "Ir", "Ir", "Ir", "Ir", "Ir", "Ir", "Ir", "Zr", "Zr", "Zr", "Zr", "Zr", "Zr", "Ir", "Ir", "Ir", "Ir", "Ir", "Ir"], "cartesian_positions_angstrom": [[-7.76, 1.876, -15.672], [-5.012, 4.918, -15.636], [-7.747, 4.865, -15.641], [-10.54, 1.962, -15.63], [-10.542, 4.868, -15.624], [-2.14, 1.862, -15.62], [-13.289, 1.99, -15.62], [-16.091, 1.988, -15.609], [-4.987, 1.817, -15.611], [-2.126, 4.919, -15.601], [-13.295, 4.89, -15.601], [-16.084, 4.867, -15.593], [-3.57, 3.414, -14.16], [-14.68, 0.532, -13.843], [-9.111, 0.461, -13.849], [-6.449, 3.263, -13.84], [-3.568, 0.414, -13.751], [-11.933, 3.406, -13.731], [-0.72, 3.354, -13.714], [-11.88, 0.453, -13.675], [-9.158, 3.442, -13.681], [-0.779, 0.41, -13.662], [-14.698, 3.56, -13.528], [-6.348, 6.16, -13.52], [-4.894, 4.586, -11.864], [-7.939, 4.733, -11.86], [-16.181, 5.27, -11.769], [-13.08, 5.339, -11.739], [-10.324, 1.858, -11.743], [-2.086, 1.653, -11.634], [-5.601, 1.778, -11.492], [-14.582, 1.965, -11.435], [-4.191, 4.387, -9.421], [-12.56, 4.535, -9.395], [-16.66, 4.53, -9.404], [-8.299, 4.356, -9.414], [-10.485, 3.117, -9.436], [-2.018, 3.113, -9.44], [-6.239, 2.967, -9.199], [-14.61, 3.186, -9.158], [-8.379, 5.774, -7.333], [-4.14, 5.787, -7.325], [-0.029, 5.842, -7.285], [-12.501, 5.844, -7.282], [-10.431, 1.508, -7.357], [-2.093, 1.515, -7.343], [-14.615, 1.452, -7.256], [-6.263, 1.361, -7.213], [-12.527, 4.429, -5.22], [-14.615, 3.055, -5.22], [-8.351, 4.429, -5.22], [-10.439, 3.055, -5.22], [-4.176, 4.429, -5.22], [-6.264, 3.055, -5.22], [-16.703, 4.429, -5.22], [-2.088, 3.055, -5.22], [-12.527, 5.803, -3.132], [-14.615, 1.476, -3.132], [-8.351, 5.803, -3.132], [-10.439, 1.476, -3.132], [-4.176, 5.803, -3.132], [-6.264, 1.476, -3.132], [-16.703, 5.803, -3.132], [-2.088, 1.476, -3.132], [-12.527, 4.429, -1.044], [-14.615, 3.055, -1.044], [-8.351, 4.429, -1.044], [-10.439, 3.055, -1.044], [-4.176, 4.429, -1.044], [-6.264, 3.055, -1.044], [-16.703, 4.429, -1.044], [-2.088, 3.055, -1.044], [-12.527, 5.803, 1.044], [-14.615, 1.476, 1.044], [-8.351, 5.803, 1.044], [-10.439, 1.476, 1.044], [-4.176, 5.803, 1.044], [-6.264, 1.476, 1.044], [-16.703, 5.803, 1.044], [-2.088, 1.476, 1.044], [-12.527, 4.429, 3.132], [-14.615, 3.055, 3.132], [-8.351, 4.429, 3.132], [-10.439, 3.055, 3.132], [-4.176, 4.429, 3.132], [-6.264, 3.055, 3.132], [-16.703, 4.429, 3.132], [-2.088, 3.055, 3.132], [-12.527, 5.803, 5.22], [-14.615, 1.476, 5.22], [-8.351, 5.803, 5.22], [-10.439, 1.476, 5.22], [-4.176, 5.803, 5.22], [-6.264, 1.476, 5.22], [-16.703, 5.803, 5.22], [-2.088, 1.476, 5.22], [-8.356, 4.41, 7.297], [-4.174, 4.411, 7.297], [-12.527, 4.434, 7.31], [-0.004, 4.433, 7.309], [-14.616, 3.086, 7.264], [-2.09, 3.042, 7.317], [-10.44, 3.042, 7.317], [-6.265, 3.027, 7.337], [-12.544, 5.855, 9.358], [-16.696, 5.853, 9.358], [-8.355, 5.772, 9.375], [-4.181, 5.77, 9.378], [-14.62, 1.521, 9.342], [-2.081, 1.458, 9.419], [-10.456, 1.46, 9.421], [-6.268, 1.416, 9.439], [-14.617, 3.287, 11.231], [-4.138, 4.233, 11.34], [-8.392, 4.239, 11.341], [-1.949, 3.083, 11.457], [-10.581, 3.09, 11.457], [-12.574, 4.615, 11.508], [-16.663, 4.612, 11.506], [-6.268, 2.846, 11.653], [-14.621, 2.147, 13.53], [-6.261, 0.844, 13.605], [-4.081, 4.976, 13.641], [-8.438, 4.975, 13.643], [-10.304, 2.007, 13.845], [-2.225, 2.009, 13.849], [-16.168, 5.51, 13.876], [-13.071, 5.51, 13.878], [-14.619, 3.831, 15.597], [-9.052, 3.721, 15.698], [-3.48, 3.724, 15.702], [-6.263, 3.648, 15.772], [-11.802, 0.728, 15.775], [-0.732, 0.727, 15.778], [-11.837, 3.688, 15.821], [-0.694, 3.69, 15.823], [-3.576, 0.718, 15.949], [-8.958, 0.717, 15.949], [-14.618, 0.799, 15.958], [-6.266, 0.774, 16.139], [-2.099, 2.264, 17.699], [-10.431, 2.264, 17.698], [-13.21, 2.287, 17.695], [-10.445, 5.156, 17.703], [-16.02, 5.158, 17.687], [-16.026, 2.287, 17.698], [-2.085, 5.159, 17.708], [-13.216, 5.155, 17.688], [-4.877, 5.058, 17.741], [-7.651, 5.056, 17.741], [-4.863, 2.346, 17.761], [-7.665, 2.344, 17.76], [-14.624, 0.748, 19.663], [-11.833, 3.717, 19.696], [-3.475, 0.753, 19.682], [-0.703, 3.722, 19.7], [-9.057, 0.748, 19.675], [-6.265, 3.71, 19.773], [-14.619, 3.702, 19.656], [-11.841, 0.757, 19.638], [-3.469, 3.713, 19.717], [-0.695, 0.762, 19.646], [-9.061, 3.706, 19.714], [-6.262, 0.754, 19.639], [-13.232, 2.228, 21.598], [-10.451, 5.206, 21.616], [-2.083, 2.225, 21.621], [-16.009, 5.2, 21.612], [-7.664, 2.194, 21.626], [-4.867, 5.219, 21.635], [-16.009, 2.238, 21.605], [-13.231, 5.201, 21.603], [-4.865, 2.202, 21.637], [-2.081, 5.213, 21.628], [-10.448, 2.208, 21.61], [-7.66, 5.215, 21.631], [-14.619, 0.788, 23.527], [-11.862, 3.693, 23.518], [-3.474, 0.779, 23.556], [-0.693, 3.707, 23.55], [-9.057, 0.756, 23.546], [-6.262, 3.691, 23.534], [-14.629, 3.731, 23.567], [-11.843, 0.759, 23.572], [-3.459, 3.722, 23.567], [-0.689, 0.768, 23.583], [-9.066, 3.704, 23.538], [-6.271, 0.746, 23.638]]}, "structure_relaxed_in_r2scan": {"lattice_angstrom": [[0.0, 5.905, 0.0], [-16.703, 0.0, 0.0], [-2.693, -2.644, 41.042]], "species": ["Ir", "Ir", "Ir", "Ir", "Ir", "Ir", "Ir", "Ir", "Ir", "Ir", "Ir", "Ir", "Ga", "Zr", "Zr", "Zr", "Zr", "Zr", "Zr", "Ir", "Ir", "Ir", "Ir", "Ir", "Ga", "Ga", "Ga", "Ga", "Sb", "Sb", "Sb", "Sb", "As", "As", "As", "As", "Ga", "Ga", "Ga", "Ga", "Ga", "Ga", "Ga", "Ga", "Sb", "Sb", "Sb", "Sb", "As", "Ga", "As", "Ga", "As", "Ga", "As", "Ga", "Ga", "Sb", "Ga", "Sb", "Ga", "Sb", "Ga", "Sb", "As", "Ga", "As", "Ga", "As", "Ga", "As", "Ga", "Ga", "Sb", "Ga", "Sb", "Ga", "Sb", "Ga", "Sb", "As", "Ga", "As", "Ga", "As", "Ga", "As", "Ga", "Ga", "Sb", "Ga", "Sb", "Ga", "Sb", "Ga", "Sb", "As", "As", "As", "As", "Ga", "Ga", "Ga", "Ga", "Ga", "Ga", "Ga", "Ga", "Sb", "Sb", "Sb", "Sb", "Ga", "As", "As", "Ga", "Ga", "As", "As", "Ga", "Sb", "Sb", "Ga", "Ga", "Sb", "Sb", "Ga", "Ga", "Ir", "Ir", "Ir", "Zr", "Ir", "Ir", "Zr", "Zr", "Zr", "Zr", "Zr", "Ir", "Ir", "Ir", "Ir", "Ir", "Ir", "Ir", "Ir", "Ir", "Ir", "Ir", "Ir", "Ir", "Zr", "Zr", "Zr", "Zr", "Zr", "Zr", "Ir", "Ir", "Ir", "Ir", "Ir", "Ir", "Ir", "Ir", "Ir", "Ir", "Ir", "Ir", "Ir", "Ir", "Ir", "Ir", "Ir", "Ir", "Zr", "Zr", "Zr", "Zr", "Zr", "Zr", "Ir", "Ir", "Ir", "Ir", "Ir", "Ir"], "cartesian_positions_angstrom": [[-7.757, 1.868, -15.609], [-4.996, 4.909, -15.617], [-7.746, 4.866, -15.584], [-10.537, 1.95, -15.585], [-10.54, 4.883, -15.568], [-2.146, 1.872, -15.6], [-13.291, 2.007, -15.593], [-16.097, 1.992, -15.583], [-4.972, 1.827, -15.603], [-2.145, 4.89, -15.555], [-13.302, 4.887, -15.554], [-16.099, 4.856, -15.537], [-3.578, 3.39, -14.125], [-14.699, 0.552, -13.878], [-9.117, 0.434, -13.814], [-6.43, 3.288, -13.843], [-3.566, 0.417, -13.776], [-11.923, 3.428, -13.747], [-0.721, 3.319, -13.718], [-11.906, 0.488, -13.654], [-9.148, 3.413, -13.665], [-0.778, 0.412, -13.666], [-14.693, 3.58, -13.488], [-6.343, 6.217, -13.549], [-5.046, 4.628, -11.795], [-7.911, 4.684, -11.846], [-16.163, 5.229, -11.804], [-13.118, 5.255, -11.772], [-10.345, 1.878, -11.748], [-2.028, 1.551, -11.596], [-5.497, 1.727, -11.503], [-14.33, 1.985, -11.468], [-4.219, 4.391, -9.413], [-12.569, 4.568, -9.379], [-16.653, 4.523, -9.426], [-8.31, 4.341, -9.403], [-10.514, 3.126, -9.447], [-2.019, 3.124, -9.468], [-6.246, 2.953, -9.202], [-14.59, 3.186, -9.156], [-8.392, 5.761, -7.337], [-4.143, 5.79, -7.327], [-0.03, 5.832, -7.297], [-12.507, 5.858, -7.267], [-10.434, 1.516, -7.36], [-2.094, 1.524, -7.361], [-14.624, 1.453, -7.254], [-6.276, 1.352, -7.21], [-12.527, 4.429, -5.22], [-14.615, 3.055, -5.22], [-8.351, 4.429, -5.22], [-10.439, 3.055, -5.22], [-4.176, 4.429, -5.22], [-6.264, 3.055, -5.22], [-16.703, 4.429, -5.22], [-2.088, 3.055, -5.22], [-12.527, 5.803, -3.132], [-14.615, 1.476, -3.132], [-8.351, 5.803, -3.132], [-10.439, 1.476, -3.132], [-4.176, 5.803, -3.132], [-6.264, 1.476, -3.132], [-16.703, 5.803, -3.132], [-2.088, 1.476, -3.132], [-12.527, 4.429, -1.044], [-14.615, 3.055, -1.044], [-8.351, 4.429, -1.044], [-10.439, 3.055, -1.044], [-4.176, 4.429, -1.044], [-6.264, 3.055, -1.044], [-16.703, 4.429, -1.044], [-2.088, 3.055, -1.044], [-12.527, 5.803, 1.044], [-14.615, 1.476, 1.044], [-8.351, 5.803, 1.044], [-10.439, 1.476, 1.044], [-4.176, 5.803, 1.044], [-6.264, 1.476, 1.044], [-16.703, 5.803, 1.044], [-2.088, 1.476, 1.044], [-12.527, 4.429, 3.132], [-14.615, 3.055, 3.132], [-8.351, 4.429, 3.132], [-10.439, 3.055, 3.132], [-4.176, 4.429, 3.132], [-6.264, 3.055, 3.132], [-16.703, 4.429, 3.132], [-2.088, 3.055, 3.132], [-12.527, 5.803, 5.22], [-14.615, 1.476, 5.22], [-8.351, 5.803, 5.22], [-10.439, 1.476, 5.22], [-4.176, 5.803, 5.22], [-6.264, 1.476, 5.22], [-16.703, 5.803, 5.22], [-2.088, 1.476, 5.22], [-8.353, 4.424, 7.303], [-4.176, 4.423, 7.303], [-12.525, 4.433, 7.301], [-0.005, 4.433, 7.302], [-14.616, 3.083, 7.273], [-2.095, 3.048, 7.326], [-10.434, 3.048, 7.326], [-6.264, 3.03, 7.357], [-12.537, 5.855, 9.348], [-16.697, 5.856, 9.349], [-8.353, 5.776, 9.399], [-4.177, 5.776, 9.399], [-14.616, 1.519, 9.346], [-2.08, 1.472, 9.43], [-10.451, 1.471, 9.428], [-6.265, 1.429, 9.472], [-14.617, 3.297, 11.232], [-4.137, 4.248, 11.36], [-8.396, 4.245, 11.357], [-1.934, 3.094, 11.482], [-10.598, 3.091, 11.48], [-12.574, 4.635, 11.508], [-16.66, 4.635, 11.509], [-6.266, 2.854, 11.7], [-14.614, 2.18, 13.57], [-6.273, 0.872, 13.69], [-4.001, 4.998, 13.663], [-8.529, 4.992, 13.66], [-10.299, 1.978, 13.85], [-2.231, 1.981, 13.851], [-16.125, 5.509, 13.902], [-13.108, 5.509, 13.9], [-14.617, 3.841, 15.592], [-9.044, 3.679, 15.688], [-3.484, 3.683, 15.69], [-6.264, 3.604, 15.755], [-11.808, 0.744, 15.776], [-0.72, 0.744, 15.778], [-11.828, 3.704, 15.819], [-0.701, 3.705, 15.822], [-3.541, 0.696, 15.969], [-8.986, 0.692, 15.969], [-14.615, 0.811, 15.999], [-6.263, 0.742, 16.209], [-2.08, 2.255, 17.673], [-10.45, 2.255, 17.67], [-13.203, 2.309, 17.669], [-10.456, 5.141, 17.671], [-16.021, 5.15, 17.654], [-16.029, 2.309, 17.67], [-2.073, 5.15, 17.671], [-13.21, 5.148, 17.654], [-4.867, 5.023, 17.703], [-7.661, 5.02, 17.703], [-4.859, 2.35, 17.745], [-7.666, 2.346, 17.742], [-14.618, 0.753, 19.619], [-11.83, 3.716, 19.672], [-3.463, 0.739, 19.632], [-0.697, 3.728, 19.671], [-9.063, 0.735, 19.623], [-6.263, 3.707, 19.751], [-14.615, 3.712, 19.648], [-11.839, 0.756, 19.619], [-3.47, 3.711, 19.708], [-0.692, 0.763, 19.627], [-9.053, 3.698, 19.711], [-6.26, 0.752, 19.604], [-13.229, 2.228, 21.556], [-10.446, 5.207, 21.574], [-2.08, 2.215, 21.57], [-16.006, 5.201, 21.572], [-7.661, 2.168, 21.577], [-4.864, 5.227, 21.585], [-16.004, 2.24, 21.562], [-13.23, 5.198, 21.569], [-4.862, 2.186, 21.581], [-2.082, 5.209, 21.592], [-10.443, 2.189, 21.571], [-7.661, 5.223, 21.58], [-14.611, 0.788, 23.476], [-11.85, 3.688, 23.469], [-3.463, 0.782, 23.493], [-0.685, 3.702, 23.499], [-9.066, 0.737, 23.5], [-6.255, 3.679, 23.448], [-14.621, 3.725, 23.506], [-11.847, 0.752, 23.507], [-3.458, 3.709, 23.493], [-0.681, 0.774, 23.507], [-9.061, 3.694, 23.466], [-6.266, 0.736, 23.574]]}}, {"contact_face": "(110)", "contact_strains_percent": [5.6, 5.6], "area_angstrom2": 49.3, "formula": "As10Ga26Ir33Sb12Zr12", "electron_barrier_eV": 0.15, "hole_barrier_eV": 0.26, "interface_energy_J_per_m2": 0.09, "rough_electron_barriers_at_the_semiconductors_upper_and_lower_faces_from_the_field_in_its_middle_eV": [-0.02, 0.33], "k_mesh": [4, 4, 1], "largest_force_eV_per_angstrom": 0.088, "relaxation_settled": true, "thickest_mixed_layer_angstrom": 0.4, "contact_atoms": 45, "contact_atoms_over_3.6_angstrom_from_the_semiconductors": 29, "structure_from_the_learned_potential": {"lattice_angstrom": [[4.176, 5.905, 0.0], [-4.176, 5.905, 0.0], [2.07, 1.096, 39.783]], "species": ["Zr", "Zr", "Ir", "Ir", "Ir", "Ir", "Ir", "Ir", "Zr", "Zr", "Ir", "Ir", "Ga", "Ga", "Ga", "Ga", "Sb", "Sb", "As", "As", "Ga", "Ga", "Ga", "Ga", "Sb", "Sb", "As", "Ga", "As", "Ga", "Ga", "Sb", "Ga", "Sb", "As", "Ga", "As", "Ga", "Ga", "Sb", "Ga", "Sb", "As", "Ga", "As", "Ga", "Ga", "Sb", "Ga", "Sb", "As", "As", "Ga", "Ga", "Ga", "Ga", "Sb", "Sb", "Ir", "Ga", "Ga", "Ir", "Ir", "Zr", "Zr", "Ir", "Ir", "Ir", "Ir", "Ir", "Ir", "Zr", "Zr", "Ir", "Ir", "Ir", "Ir", "Zr", "Zr", "Ir", "Ir", "Ir", "Ir", "Ir", "Ir", "Zr", "Zr", "Ir", "Ir", "Ir", "Ir", "Ir", "Ir"], "cartesian_positions_angstrom": [[0.013, 4.563, -16.698], [0.012, 10.468, -16.698], [0.016, 1.609, -16.656], [0.016, 7.514, -16.656], [-2.075, 8.909, -15.338], [2.1, 8.909, -15.338], [-2.075, 6.046, -15.276], [2.101, 6.046, -15.277], [0.012, 1.6, -13.985], [0.013, 7.506, -13.985], [0.013, 4.56, -13.931], [0.013, 10.466, -13.931], [-2.075, 3.776, -12.948], [2.101, 3.776, -12.948], [0.0, 11.468, -11.628], [0.0, 5.563, -11.628], [2.09, 7.364, -11.491], [-2.085, 7.364, -11.492], [0.004, 10.337, -9.381], [0.005, 4.432, -9.381], [-2.083, 8.961, -9.397], [2.093, 8.962, -9.398], [0.002, 11.717, -7.306], [0.002, 5.812, -7.306], [-2.085, 7.385, -7.304], [2.09, 7.386, -7.305], [0.0, 10.334, -5.22], [2.088, 3.055, -5.22], [0.0, 4.429, -5.22], [-2.088, 3.055, -5.22], [0.0, 11.708, -3.132], [-2.088, 7.381, -3.132], [0.0, 5.803, -3.132], [2.088, 7.381, -3.132], [0.0, 10.334, -1.044], [2.088, 3.055, -1.044], [0.0, 4.429, -1.044], [-2.088, 3.055, -1.044], [0.0, 11.708, 1.044], [-2.088, 7.381, 1.044], [0.0, 5.803, 1.044], [2.088, 7.381, 1.044], [0.0, 10.334, 3.132], [2.088, 3.055, 3.132], [0.0, 4.429, 3.132], [-2.088, 3.055, 3.132], [0.0, 11.708, 5.22], [-2.088, 7.381, 5.22], [0.0, 5.803, 5.22], [2.088, 7.381, 5.22], [0.0, 4.383, 7.204], [0.001, 10.335, 7.289], [2.076, 8.948, 7.331], [-2.075, 8.95, 7.331], [-0.003, 5.273, 9.447], [0.002, 11.561, 9.435], [2.28, 7.552, 9.625], [-2.284, 7.558, 9.625], [-0.003, 7.212, 10.835], [-0.004, 9.723, 11.096], [-0.004, 3.443, 11.176], [-2.038, 8.588, 12.161], [2.031, 8.586, 12.161], [2.058, 5.645, 12.262], [-2.066, 5.645, 12.263], [-0.004, 1.201, 13.492], [-0.004, 7.048, 13.544], [-0.004, 10.156, 13.57], [-0.004, 4.211, 13.572], [-2.084, 5.649, 14.907], [2.082, 5.648, 14.906], [-2.087, 8.6, 14.93], [2.077, 8.6, 14.93], [-0.003, 4.162, 16.294], [-0.004, 10.059, 16.287], [-0.003, 1.237, 16.254], [-0.003, 7.163, 16.291], [2.084, 5.662, 17.657], [-2.097, 5.662, 17.657], [2.088, 8.609, 17.653], [-2.089, 8.609, 17.654], [-0.005, 1.21, 19.01], [-0.005, 7.115, 19.034], [-0.004, 10.093, 19.019], [-0.004, 4.194, 19.017], [-2.099, 8.597, 20.373], [2.084, 8.597, 20.372], [2.088, 5.645, 20.38], [-2.09, 5.645, 20.38], [-0.005, 10.074, 21.736], [-0.005, 4.168, 21.736], [-0.003, 7.13, 21.776], [-0.003, 1.224, 21.77]]}, "structure_relaxed_in_r2scan": {"lattice_angstrom": [[4.176, 5.905, 0.0], [-4.176, 5.905, 0.0], [2.075, 1.078, 39.728]], "species": ["Zr", "Zr", "Ir", "Ir", "Ir", "Ir", "Ir", "Ir", "Zr", "Zr", "Ir", "Ir", "Ga", "Ga", "Ga", "Ga", "Sb", "Sb", "As", "As", "Ga", "Ga", "Ga", "Ga", "Sb", "Sb", "As", "Ga", "As", "Ga", "Ga", "Sb", "Ga", "Sb", "As", "Ga", "As", "Ga", "Ga", "Sb", "Ga", "Sb", "As", "Ga", "As", "Ga", "Ga", "Sb", "Ga", "Sb", "As", "As", "Ga", "Ga", "Ga", "Ga", "Sb", "Sb", "Ir", "Ga", "Ga", "Ir", "Ir", "Zr", "Zr", "Ir", "Ir", "Ir", "Ir", "Ir", "Ir", "Zr", "Zr", "Ir", "Ir", "Ir", "Ir", "Zr", "Zr", "Ir", "Ir", "Ir", "Ir", "Ir", "Ir", "Zr", "Zr", "Ir", "Ir", "Ir", "Ir", "Ir", "Ir"], "cartesian_positions_angstrom": [[0.01, 4.561, -16.678], [0.01, 10.466, -16.678], [0.009, 1.621, -16.645], [0.013, 7.526, -16.645], [-2.078, 8.884, -15.337], [2.098, 8.887, -15.336], [-2.079, 6.042, -15.262], [2.097, 6.04, -15.262], [0.008, 1.584, -13.978], [0.01, 7.489, -13.978], [0.011, 4.56, -13.929], [0.009, 10.465, -13.929], [-2.078, 3.768, -12.959], [2.098, 3.763, -12.958], [0.005, 11.45, -11.629], [0.006, 5.545, -11.629], [2.094, 7.35, -11.475], [-2.082, 7.348, -11.474], [0.004, 10.336, -9.374], [0.005, 4.43, -9.374], [-2.084, 8.963, -9.391], [2.092, 8.964, -9.391], [0.002, 11.711, -7.307], [0.003, 5.805, -7.307], [-2.085, 7.384, -7.3], [2.09, 7.385, -7.3], [0.0, 10.334, -5.22], [2.088, 3.055, -5.22], [0.0, 4.429, -5.22], [-2.088, 3.055, -5.22], [0.0, 11.708, -3.132], [-2.088, 7.381, -3.132], [0.0, 5.803, -3.132], [2.088, 7.381, -3.132], [0.0, 10.334, -1.044], [2.088, 3.055, -1.044], [0.0, 4.429, -1.044], [-2.088, 3.055, -1.044], [0.0, 11.708, 1.044], [-2.088, 7.381, 1.044], [0.0, 5.803, 1.044], [2.088, 7.381, 1.044], [0.0, 10.334, 3.132], [2.088, 3.055, 3.132], [0.0, 4.429, 3.132], [-2.088, 3.055, 3.132], [0.0, 11.708, 5.22], [-2.088, 7.381, 5.22], [0.0, 5.803, 5.22], [2.088, 7.381, 5.22], [-0.0, 4.382, 7.212], [-0.0, 10.346, 7.277], [2.07, 8.947, 7.339], [-2.071, 8.948, 7.339], [-0.002, 5.296, 9.457], [-0.0, 11.555, 9.433], [2.286, 7.575, 9.635], [-2.289, 7.576, 9.634], [-0.002, 7.238, 10.826], [-0.002, 9.736, 11.102], [-0.002, 3.44, 11.201], [-2.037, 8.566, 12.17], [2.033, 8.567, 12.171], [2.065, 5.646, 12.283], [-2.069, 5.646, 12.283], [-0.002, 1.236, 13.508], [-0.002, 7.036, 13.517], [-0.002, 10.19, 13.563], [-0.002, 4.196, 13.57], [-2.083, 5.641, 14.912], [2.078, 5.641, 14.912], [-2.093, 8.605, 14.926], [2.088, 8.605, 14.926], [-0.003, 4.168, 16.284], [-0.003, 10.047, 16.272], [-0.003, 1.234, 16.251], [-0.003, 7.166, 16.262], [2.084, 5.646, 17.65], [-2.088, 5.646, 17.65], [2.088, 8.588, 17.629], [-2.093, 8.588, 17.629], [-0.003, 1.218, 18.991], [-0.003, 7.129, 19.004], [-0.002, 10.071, 18.992], [-0.002, 4.156, 18.992], [-2.09, 8.595, 20.345], [2.084, 8.595, 20.345], [2.088, 5.651, 20.36], [-2.093, 5.651, 20.36], [-0.004, 10.093, 21.708], [-0.004, 4.191, 21.708], [-0.003, 7.08, 21.747], [-0.003, 1.181, 21.748]]}}], "notes_on_the_results": {"notes": ["at electron barriers under 0.19 eV the Fermi level is inside r²SCAN's own conduction band, whose electrons may hold the barrier up", "the search could add or remove atoms at the chemical potentials given, as if from a reservoir, and the interface energy includes what that gained; had the two crystals been their only source, with pure elements left over or the alloy's proportions shifted, the same cells would give 0.88 J/m², or less if those elements reacted in turn"]}, "run_times": ["structure search with the learned potential PET-MAD, 4 runs (93 to 190 atoms): 594 to 1,390 s each on 16 vCPUs (AMD EPYC).", "r²SCAN relaxation in our DFT code, 2 runs (188 to 190 atoms): 159 to 410 s each on 60 vCPUs (AMD EPYC, Intel Xeon).", "r²SCAN single point in our DFT code (190 atoms): 1,395 s on 60 vCPUs (AMD EPYC).", "r²SCAN single point in our DFT code (188 atoms): 201 s on 60 vCPUs (Intel Xeon).", "r²SCAN relaxation in our DFT code (93 atoms): 193 s on 16 vCPUs (Intel Xeon).", "r²SCAN single point in our DFT code (93 atoms): 212 s on 16 vCPUs (Intel Xeon)."]}